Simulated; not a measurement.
{"formula": "SrPb2CrF8", "space_group": "P-1", "property": "magnetic ground state among collinear orders", "method": {"name": "r²SCAN+U (U = 1 eV on Cr)", "program": "dft", "known_error": "On oxides and halides with a U in our tests, it told rightly whether a magnet has a net moment or is an antiferromagnet in 158 of 184, missed measured ordered moments by 0.3 μB on average, and gave an order to 10 of 11 that really have none. Its competing phases and elements may have used any of our builds. Put on one zero, their energies agreed within 0.13 meV per atom in nine of ten, but about one magnetic run in fifty ended in another state."}, "notes": ["The moments are spins alone, and a site's is that within a sphere whose radius is about 0.4 of its atom's shortest bond.", "The values with spin–orbit coupling rest on a further run, with no atom moved and the spins started along c. All the others leave it out.", "In our tests on five chlorides and bromides, the gap in r²SCAN with a U was up to 1.5 eV too narrow. We have tested no fluoride, whose gap may be several eV too narrow.", "With spin–orbit coupling a gap in r²SCAN+U is usually too narrow, so it needn't be nearer the real one than the gap without."], "caution": "Some of these results are doubtful; see the notes after them.", "values": {"magnetic_order": "ferromagnetic", "kind_of_order_is_decided_in_this_method": false, "net_moment_μB_per_formula_unit": 4.0, "magnetisation_T": 0.24, "site_moments_μB": {"Cr": 3.06}, "with_spin_orbit": {"sizes_of_spin_moments_μB": {"Cr": 3.06}, "net_spin_moment_μB_per_formula_unit": 4.0}, "without_it_on_the_same_k_points": {"sizes_of_spin_moments_μB": {"Cr": 3.06}, "net_spin_moment_μB_per_formula_unit": 4.0}, "list_of_orders": [{"order": "parallel spins", "energy_meV_per_magnetic_atom": 0}, {"order": "spins opposed in none of the Cr–Cr pairs at 4.20 Å, none at 5.76 Å and all at 8.09 Å", "energy_meV_per_magnetic_atom": 0.0}, {"order": "spins opposed in none of the Cr–Cr pairs at 4.20 Å, all at 5.76 Å and all at 8.09 Å", "energy_meV_per_magnetic_atom": 0.1}, {"order": "spins opposed in none of the Cr–Cr pairs at 4.20 Å, all at 5.76 Å and none at 8.09 Å", "energy_meV_per_magnetic_atom": 0.1}, {"order": "spins opposed in all of the Cr–Cr pairs at 4.20 Å, none at 5.76 Å and none at 8.09 Å", "energy_meV_per_magnetic_atom": 2.1}]}, "structure": {"cell": {"a": 4.203, "b": 5.763, "c": 8.09, "alpha": 84.47, "beta": 86.52, "gamma": 86.14}, "sites": [["Sr", "1a", 0, 0, 0], ["Pb", "2i", 0.4776, 0.4811, 0.2555], ["Cr", "1b", 0, 0, 0.5], ["F", "2i", 0.0366, 0.323, 0.7777], ["F", "2i", 0.0216, 0.1627, 0.2741], ["F", "2i", 0.3801, 0.7857, 0.4564], ["F", "2i", 0.5007, 0.7502, 0.9985]], "relaxed_in": "r²SCAN+U (U = 1 eV on Cr)", "starting_structure": "a calculated one from the Alexandria database"}, "ground_state": {"method": "r²SCAN+U", "program": "dft", "energy_above_hull_meV_per_atom": 62}, "notes_on_the_results": {"notes": ["By their coarse meshes of k-points, the list's energies can be several meV off.", "The magnetic order is undecided, since the lowest states are too close to rank with confidence. One of them has opposed spins and no net moment, and the values are for another.", "This is the lowest state found from nine collinear starts. The list's distances and energies, per Cr, are from rougher runs with fewer k-points, on the structure relaxed from parallel spins. With the full k-points, and relaxed only where that promised a gain, the best other state lies within 0.1 meV per Cr of it. In the rougher runs, an opposed order at +2.1 meV per Cr has a gap in r²SCAN+U that is 0.16 eV wider than parallel spins'. The list leaves out further states, from +1.1 up.", "The electrons with a U may settle in several states, and this is the lowest that a search found in this cell."]}}